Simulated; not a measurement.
{"formula": "TiMn2", "space_group": "Cmcm", "property": "relaxed structure and ground state", "method": {"name": "r²SCAN0", "program": "dft", "in_general": "The crystal is relaxed with density functional theory in a plane-wave PAW code, using r²SCAN0, a hybrid of r²SCAN with a quarter of exact exchange, with spin. DFT starts from a learned potential's guess (PET-MAD or PET-OMat) where that lies near the starting structure, and from the starting structure too where the guess goes far. A few collinear magnetic orders are tried wherever a moment survives, and the relaxation keeps the starting symmetry unless such an order lowers it. All this is at 0 K, for perfectly ordered crystals, without zero-point energy, spin–orbit coupling, a Hubbard U or long-range dispersion forces. Here r²SCAN relaxes each crystal first and searches its magnetic orders. r²SCAN0 then relaxes it again on a coarser k-mesh, and its energy is corrected to the usual mesh by the change that r²SCAN shows between the two. In HSE06, where we tested it, that leaves an error of about 2 meV per atom in an insulator, and up to 20 in a metal. Where both functionals give a crystal no moments and a gap of over 0.15 eV, and r²SCAN shows that the coarser mesh displaces its structure, that is corrected in the same way.", "caveats": ["In a magnetic alloy or element, r²SCAN0 has several states of the d orbitals, and one of lower symmetry may lie below this one. In our tests in HSE06 one did in four of eight such metals, by 0.04 to 0.21 eV per atom."]}, "notes": ["In a magnetic alloy or element, r²SCAN0 has several states of the d orbitals, and one of lower symmetry may lie below this one. In our tests in HSE06 one did in four of eight such metals, by 0.04 to 0.21 eV per atom.", "r²SCAN0 began from r²SCAN's result, and ran on a coarser k-mesh. Its energy is corrected to the usual mesh by the change that r²SCAN shows between the two, which in a metal leaves it uncertain by 5 to 20 meV per atom."], "structure": {"cell": {"a": 5.469, "b": 9.151, "c": 8.521}, "sites": [["Ti", "8f", 0, 0.3506, 0.0638], ["Mn", "4a", 0, 0, 0], ["Mn", "4c", 0, 0.8252, 0.25], ["Mn", "8g", 0.242, 0.587, 0.25]], "relaxed_in": "r²SCAN0", "starting_structure": "a measured one from the Crystallography Open Database", "before_relaxation": {"space_group": "P6_3/mmc", "cell": {"a": 4.833, "c": 7.938}, "sites": [["Ti", "4f", "1/3", "2/3", 0.064], ["Mn", "2a", 0, 0, 0], ["Mn", "6h", 0.8279, 0.6558, 0.25]]}}, "values": {"volume_Å3_per_atom": 17.77, "density_g_per_cm3": 4.91, "formation_energy_eV_per_atom": 0.082, "band_gap_eV": 0.0, "magnetic_order": "antiferromagnetic", "net_spin_moment_μB_per_formula_unit": 0.0, "largest_atomic_spin_moment_μB": 4.27}, "measured": ["Measured at an unlisted temperature, in space group P6_3/mmc: a = 4.833 Å and c = 7.938 Å (Portugaliae physica 17, 173, 1986; COD 1523418). The relaxed volume is 32.8% larger. The relaxed crystal is less symmetric than the measured one: its cell's shape differs by strains of up to 2.9%, and its atoms are displaced by up to 0.14 Å."], "notes_on_the_results": {"notes": ["Relaxed TiMn₂: space group Cmcm, 12 atoms in the primitive cell, 17.77 Å³ per atom, 4.91 g/cm³", "The crystal began in space group P6_3/mmc with 12 atoms in the primitive cell, and lost some of that symmetry.", "Neighbours: Ti has 4 Ti (1 at 2.94, 1 at 3.17 and 2 at 3.47 Å) and 12 Mn at 2.99 to 3.25 Å. Mn1 has 6 Mn (2 at 2.66 and 4 at 2.68 Å) and 6 Ti (4 at 3.11 and 2 at 3.25 Å) [icosahedron]. Mn2 has 6 Mn (2 at 2.55, 2 at 2.66 and 2 at 2.78 Å) and 6 Ti (2 at 3.12 and 4 at 3.17 Å) [icosahedron]. Mn3 has 6 Mn at 2.55 to 2.82 Å and 6 Ti (2 at 2.99, 2 at 3.04 and 2 at 3.21 Å) [icosahedron].", "Formation energy: 0.082 eV per atom, from ω-Ti (space group P6/mmm, ferrimagnetic in the lowest state that our search found in r²SCAN0, unlike the real metal; r²SCAN0 puts this form 99 meV per atom lower than hcp Ti) and antiferromagnetic δ-Mn (space group Im-3m, not its usual form).", "Magnetism: antiferromagnetic, with no net moment. Spins are opposed in all of the Mn2–Mn3 pairs at 2.55 Å and in none of the Mn3–Mn3 pairs at 2.65 Å. The moments within atomic spheres, whose radii are about 0.4 of each atom's shortest bond and so grow with it, are Ti ±1.29, Mn1 ±4.27, Mn2 ±4.22, Mn3 ±4.22 μB. This order is the lowest that a search in r²SCAN found from 40 collinear starts.", "r²SCAN had relaxed the crystal to 14.18 Å³ per atom.", "Band gap (r²SCAN0): none, so it is a metal."]}, "run_times": {"this_calculation": ["The learned potential PET-OMat, first guess at the structure, which DFT may not use (12 atoms): 8 s on 4 vCPUs (Intel Xeon).", "r²SCAN single point, 7 runs (12 atoms, spin-polarised): from 26 s to 3.0 min (both of those: 75 k-points) on 4 vCPUs, summing to 7.7 min.", "r²SCAN single point, 4 runs (spin-polarised, light settings): from 57 s (12 atoms, 320 k-points) to 25 min (24 atoms, 160 k-points) on 16 vCPUs, summing to 41 min.", "r²SCAN relaxation, 9 runs (spin-polarised): from 12 s (12 atoms, 320 k-points, 6 steps) to 35 s (24 atoms, 128 k-points, 8 steps) on 16 vCPUs, summing to 3.4 min.", "r²SCAN single point, 12 runs (12 atoms): from 9 s (320 k-points, light settings) to 76 s (245 k-points, spin-polarised, light settings) on 4 vCPUs (Intel Xeon), summing to 7.6 min.", "r²SCAN single point, 29 runs (spin-polarised): from 8 s (12 atoms, 320 k-points, light settings) to 2.5 min (24 atoms, 224 k-points) on 16 vCPUs, summing to 16 min.", "r²SCAN0 single point, 2 runs (24 atoms, 54 k-points, spin-polarised): 20 to 22 min each on 32 vCPUs (AMD EPYC).", "r²SCAN0 single point, 2 runs (12 atoms, 108 k-points, spin-polarised): 6.8 to 9.8 min each on 16 vCPUs.", "r²SCAN0 single point, with its SCF unconverged (24 atoms, 54 k-points, spin-polarised): 4.2 min on 32 vCPUs (AMD EPYC).", "r²SCAN0 relaxation, 2 runs (24 atoms, spin-polarised): 31 min (45 k-points, 5 steps) and 95 min (54 k-points, 10 steps) on 32 vCPUs (AMD EPYC).", "r²SCAN0 relaxation, 2 runs (12 atoms, spin-polarised): 12 min (75 k-points, 4 steps) and 19 min (108 k-points, 8 steps) on 16 vCPUs.", "Together these used 121 vCPU-hours."]}}